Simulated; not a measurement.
{"title": "HCl breaking the last Si–N back bond of (*NH)SiF(CH₃)₂, on α-cristobalite SiO₂(101) with 4.9 single silanols per nm²", "sort": "cleavage of the last back bond", "process": "chemical etching, by neutral molecules or atoms in a vacuum, with no ions, light or solvent", "equation": "(*NH)SiF(CH₃)₂ + HCl(g) → *NH₂ + SiClF(CH₃)₂(g)", "notation": "A star marks an atom that is bound to the rest of the solid, a dot a dangling bond, and (g) one molecule or atom in the gas.", "surface": "α-cristobalite SiO₂(101) with 4.9 single silanols per nm². In place of one OH, a further Si atom with CH₃, CH₃ and F was bound to the surface through NH.", "molecules": ["HCl, hydrogen chloride"], "series": [{"series": "A molecule breaks one of a surface atom's bonds (the proton's relay: none; the surface: α-cristobalite SiO₂(101) with 4.9 single silanols per nm²; the site: 1; the bond: to *NH (a back bond); the atom's end groups: F(CH₃)₂; the atom's bonds to the solid: 1; the added atom: Si through NH)", "what_changes": "the etchant", "here": "HCl"}, {"series": "A molecule breaks one of a surface atom's bonds (the etchant: HCl; the proton's relay: none; the surface: α-cristobalite SiO₂(101) with 4.9 single silanols per nm²; the site: 1; the bond: to *NH (a back bond); the atom's bonds to the solid: 1; the added atom: Si through NH)", "what_changes": "the atom's end groups", "here": "F(CH₃)₂"}], "method": {"slab": "The slab was cut from the bulk crystal, with two sheets of tetrahedra. Its lowest layers are held at the bulk's places, and their cut bonds are capped with H. Its top was annealed with the learned potential PET-MAD-S 1.6, and r²SCAN+rVV10 then chose among several forms. For this record DFT relaxed all but the 40 held atoms of the slab's 122 (Si₃₃C₂H₂₂NO₆₃F), in a periodic cell of 12.86 by 12.86 Å at 99° (1.63 nm²) that is 27.5 Å high. The cell's sides and the held atoms' places were set beforehand, with our DFT code, another plane-wave PAW code.", "dft": "Plane-wave PAW DFT in VASP 6.6.1, with a cutoff of 500 eV, the Γ point alone, Gaussian smearing of 0.01 eV and a dipole correction. Each gas is one molecule in a box, at the same cutoff. The PAW datasets are VASP's C_GW_new, Cl_h, F_GW_new, H_GW, N_GW_new, O_GW_new and Si, whose projectors are applied in real space on slabs. Structures were converged on r²SCAN+rVV10's own forces, to 0.03 eV/Å unless a doubt says otherwise, by our optimiser, in which a learned potential only chooses the next point. Each energy is then a single point from a fresh start, with its total moment held at a whole number. Where a closed shell on a slab had orbitals that polarise easily, or a narrow gap, a start with opposed moments was tried too, and a triplet if that won, if the gap was narrow or, in r²SCAN+rVV10, if one atom had filled and empty levels close together. A molecule with a small gap was tried at other total moments. Other methods began from r²SCAN+rVV10's moments, and on a slab kept an open shell's total. The lowest state is given, and that search can miss a lower one. The values in HSE06-D3(BJ), rev-vdW-DF2 and RPBE are such single points on r²SCAN+rVV10's structures, and not those methods' own minima or saddles. RPBE has no dispersion term, so can put a state that dispersion binds, as it does a large adsorbed molecule, far too high. Short launches in RPBE start each run, seed its spins, and print the charges of r²SCAN+rVV10's orbitals, which they then hold still. Their energies and forces, of which VASP can warn, aren't used. HSE06's exact exchange is on VASP's coarser grid (PRECFOCK = Fast), which by an estimate puts about 1% of such cases off by 0.02 to 0.05 eV, or over 10% of a small value.", "search": "Paths were searched with the potential PET-MAD (PET-MAD-S 1.6, learned from r²SCAN without spin), with D3(BJ) added. From 1 choice of reacting atoms it relaxed 165 poses with the bonds half made, tried to climb from 16 of them to saddles, and drove the bonds from 16 other starts, and found 25 paths, repeats included. 5 of the lowest paths were then tried in DFT. The record gives one that runs downhill from the gas if there is one, and otherwise the lowest, preferring those without side reactions. Each saddle has a negative curvature in DFT, and was followed down on both sides. A lower path, or another reaction altogether, may exist. Any barrier between the gas and the path's start wasn't searched for in DFT. Beside those counts, a second search from 26 new starts, with another learned potential, offered DFT two further paths. The lowest product was also sought by a second search, from new starts. Adsorbed forms were then sought again, by 114 relaxations on PET-MAD, this time also keeping those in which a proton passes to a base. DFT relaxed 2 of the new forms.", "clusters": "A value “on a cluster” is the slab's in HSE06-D3(BJ), plus the named method's less HSE06-D3(BJ)'s on C2H11ClFNSi2, which is cut from each structure around the reacting atoms, with H on its 3 cut bonds. A gas is its own cluster. Those runs are PySCF's, all-electron and scalar-relativistic (X2C), with density fitting and no counterpoise correction. The functionals are in x2c-TZVPPall with added diffuse functions, and the VV10 and rVV10 terms are evaluated on densities that were converged without them. CCSD(T) is on restricted Hartree–Fock orbitals in x2c-TZVPPall, with a frozen core, and without the empty natural orbitals that MP2 and HSE06 hardly fill. MP2 adds those orbitals and the step to x2c-QZVPPall with diffuse functions, without extrapolating. Whatever the cluster leaves out, such as most of a molecule's binding by dispersion, stays the hybrid's. In six steps of deposition, ωB97M-V's values on a cluster lay a mean 0.07 eV (6%) from its values on the whole slab in our DFT code, mostly binding more, and 0.19 eV (25%) for one adsorption.", "zero_point_terms": "They are harmonic, from the vibrations of 15 atoms at and around the reacting bonds, with all the others held. DFT's are from central differences of 0.03 Å, which soften the turning of an X–H, so that a free H₂'s or HF's reads up to about 200i cm⁻¹. "}, "known_errors": ["Where 17 saddles from the same search were set against experiments, mostly for small molecules on silicon and metals, r²SCAN+rVV10's energy from the gas was off by 0.38 eV on average (70% of their mean size), and too low in 16. Against seven measured activation energies of eliminations from silanes, halodisilanes and germanes in the gas, r²SCAN+rVV10 with zero-point terms was off by 0.18 eV on average (8%), and missed our mark on the changes between like reactions (0.28 eV off, or about 100% of their mean size). On those molecules ωB97M-V (7%) and CCSD(T) (5%) met our marks. The highest step of one atom's removal didn't predict the measured activation energies of eight whole etches of Si and SiO₂, and missed our mark. Three of those, all by halogens or their atoms, had a stage for which no path to a stable product was found, and the other five were off by 0.8 eV on average (about 80%). These checks, and any counts of repeated searches, are from calculations in our DFT code, another code. The quickest 26 of 28 steps that were searched afresh in both codes had the same sort of outcome, though in one a search found only a part of the path. Their r²SCAN+rVV10 barriers and other energies differed by a mean 0.018 eV (under 2%), and by at most 0.05 eV but for two reaction energies (0.13 and 0.28 eV), whose searches probably found different products. The other 2 weren't compared.", "In a random 44 steps with a whole barrier, a harder search from another seed moved that by a mean 0.04 eV (3%), and lowered no highest saddle by over 0.05 eV, but in two it found only a barrier 0.3 or 0.5 eV (5 or 48%) higher. Of eight with a partial or stray path, it lowered one by 1.05 eV (75% of those barriers' mean). Of 11 with no barrier, it gave a saddle in one. ", "Energies are electronic ones, extrapolated to no smearing, with no zero-point, thermal or entropy terms and no spin–orbit coupling. They hold for this slab and coverage, and the slab's size wasn't varied for this case.", "A lower adsorbed form may still lie nearby. "], "doubts": ["Some of these results are doubtful; see the notes after them."], "reacting_bonds": {"mechanism_searched": "The reacting Si atom gains Cl, and the N atom from which it parts gains H.", "site_and_mechanism": "directly", "bonds_to_form": ["Si112–Cl123", "N111–H124"], "bonds_to_break": ["Cl123–H124", "Si112–N111"]}, "outcome": "Two saddles were found on the path.", "values": [{"quantity": "barrier, for a later part of the step", "definition": "The energy of saddle 2 less that of the path's start. It's the path's largest rise from a minimum to a later saddle.", "eV": {"r²SCAN+rVV10": 0.74, "CCSD(T) on a cluster": 0.73, "HSE06-D3(BJ)": 0.78, "rev-vdW-DF2": 0.7, "RPBE": 0.76, "ωB97M-V on a cluster": 0.72}, "agreement": "The slab's 3 methods with dispersion span 0.08 eV, or 11% of r²SCAN+rVV10's value.", "zero_point_term_to_add_eV": {"r²SCAN+rVV10": 0.03}}, {"quantity": "saddle's energy from the gas, for a later part of the step", "definition": "The energy of saddle 2 less that of the reactants apart. It's negative where the saddle lies below the gas's level.", "eV": {"r²SCAN+rVV10": 0.1, "CCSD(T) on a cluster": 0.27, "HSE06-D3(BJ)": 0.14, "rev-vdW-DF2": 0.1, "RPBE": 0.52, "ωB97M-V on a cluster": 0.18}, "agreement": "The slab's 3 methods with dispersion agree on the sign, and span 0.04 eV. RPBE, without dispersion, has the same sign as r²SCAN+rVV10.", "zero_point_term_to_add_eV": {"r²SCAN+rVV10": 0.17}}, {"quantity": "reverse barrier, for a part of the step", "definition": "The energy of saddle 2 less that of the path's end. It's the largest such rise on the way back from the path's end.", "eV": {"r²SCAN+rVV10": 0.68, "CCSD(T) on a cluster": 0.71, "HSE06-D3(BJ)": 0.68, "rev-vdW-DF2": 0.66, "RPBE": 0.89, "ωB97M-V on a cluster": 0.67}, "agreement": "The slab's 3 methods with dispersion span 0.02 eV, or 3% of r²SCAN+rVV10's value.", "zero_point_term_to_add_eV": {"r²SCAN+rVV10": 0.06}}, {"quantity": "adsorption energy", "definition": "The energy of the path's start less that of the reactants apart. It's negative where the gas binds, and includes a proton's move to a base. Only places near the reacting sites were searched.", "eV": {"r²SCAN+rVV10": -0.64, "CCSD(T) on a cluster": -0.47, "HSE06-D3(BJ)": -0.63, "rev-vdW-DF2": -0.59, "RPBE": -0.24, "ωB97M-V on a cluster": -0.54}, "agreement": "The slab's 3 methods with dispersion agree on the sign, and span 0.05 eV, or 8% of r²SCAN+rVV10's value. RPBE, without dispersion, has the same sign as r²SCAN+rVV10.", "zero_point_term_to_add_eV": {"r²SCAN+rVV10": 0.15}}, {"quantity": "reaction energy", "definition": "The energy of the products apart less that of the reactants apart. It's negative where the step releases energy. The surface after was relaxed from this path's end, and may not be in its lowest form.", "eV": {"r²SCAN+rVV10": -0.09, "CCSD(T) on a cluster": 0.04, "HSE06-D3(BJ)": -0.02, "rev-vdW-DF2": -0.12, "RPBE": -0.48, "ωB97M-V on a cluster": 0.02}, "agreement": "The slab's 3 methods with dispersion agree on the sign, and span 0.10 eV. RPBE, without dispersion, has the same sign as r²SCAN+rVV10. CCSD(T) on a cluster has the opposite sign to r²SCAN+rVV10.", "zero_point_term_to_add_eV": {"r²SCAN+rVV10": 0.11}}, {"quantity": "reaction energy before anything leaves", "definition": "The energy of the path's end less that of the reactants apart.", "eV": {"r²SCAN+rVV10": -0.58, "CCSD(T) on a cluster": -0.45, "HSE06-D3(BJ)": -0.54, "rev-vdW-DF2": -0.56, "RPBE": -0.37, "ωB97M-V on a cluster": -0.49}, "agreement": "The slab's 3 methods with dispersion agree on the sign, and span 0.04 eV, or 7% of r²SCAN+rVV10's value. RPBE, without dispersion, has the same sign as r²SCAN+rVV10.", "zero_point_term_to_add_eV": {"r²SCAN+rVV10": 0.11}}, {"quantity": "desorption energy of what leaves", "definition": "The energy of the products apart less that of the path's end. It includes the surface's relaxation afterwards, and no barrier to it was searched for.", "eV": {"r²SCAN+rVV10": 0.49, "CCSD(T) on a cluster": 0.49, "HSE06-D3(BJ)": 0.52, "rev-vdW-DF2": 0.44, "RPBE": -0.11, "ωB97M-V on a cluster": 0.5}, "agreement": "The slab's 3 methods with dispersion agree on the sign, and span 0.08 eV, or 16% of r²SCAN+rVV10's value. RPBE, without dispersion, has the opposite sign to r²SCAN+rVV10.", "zero_point_term_to_add_eV": {"r²SCAN+rVV10": -0.01}}], "rate_constants": {"about": "log₁₀ of rates in s⁻¹ over one saddle at one site, by harmonic transition-state theory. Each takes its method's energies, and r²SCAN+rVV10's quantum vibrations of the atoms that the zero-point terms cover, with those under 50 cm⁻¹ raised to that. The spread is that of the methods with dispersion. It isn't the whole error, since tunnelling, other paths, anharmonic motion and the other atoms' entropy are left out. None is given where a barrier is too low for the theory, or from a molecule that the method binds by under 3kT. They haven't been checked against measurements, and aren't rates of growth or etching.", "tables": [{"of": "From the gas over saddle 2. It's for a free site and an ideal gas at 1 Torr, and holds while adsorbed molecules mostly desorb again. None is given where they would mostly fill the site. That saddle is only a later part's, and an earlier one may lie higher.", "rates": [{"celsius": 25, "log10_per_second": {"r²SCAN+rVV10": -2.4, "CCSD(T) on a cluster": -5.1, "HSE06-D3(BJ)": -3.1, "rev-vdW-DF2": -2.4, "RPBE": -9.5, "ωB97M-V on a cluster": -3.7}, "spread_in_decades": 2.7}, {"celsius": 250, "log10_per_second": {"r²SCAN+rVV10": -0.6, "CCSD(T) on a cluster": -2.1, "HSE06-D3(BJ)": -1.0, "rev-vdW-DF2": -0.6, "RPBE": -4.6, "ωB97M-V on a cluster": -1.3}, "spread_in_decades": 1.5}, {"celsius": 600, "log10_per_second": {"r²SCAN+rVV10": 0.5, "CCSD(T) on a cluster": -0.5, "HSE06-D3(BJ)": 0.2, "rev-vdW-DF2": 0.5, "RPBE": -2.0, "ωB97M-V on a cluster": 0.0}, "spread_in_decades": 1.0}]}, {"of": "From the path's start over saddle 2. That saddle is only a later part's, and an earlier one may lie higher.", "rates": [{"celsius": 25, "log10_per_second": {"r²SCAN+rVV10": -1.2, "CCSD(T) on a cluster": -1.1, "HSE06-D3(BJ)": -1.8, "rev-vdW-DF2": -0.4, "RPBE": -1.5, "ωB97M-V on a cluster": -0.8}, "spread_in_decades": 1.4}, {"celsius": 250, "log10_per_second": {"r²SCAN+rVV10": 4.4, "CCSD(T) on a cluster": 4.5, "HSE06-D3(BJ)": 4.1, "rev-vdW-DF2": 4.9, "RPBE": null, "ωB97M-V on a cluster": 4.6}, "spread_in_decades": 0.8}, {"celsius": 600, "log10_per_second": {"r²SCAN+rVV10": 7.5, "CCSD(T) on a cluster": 7.5, "HSE06-D3(BJ)": 7.2, "rev-vdW-DF2": 7.7, "RPBE": null, "ωB97M-V on a cluster": 7.6}, "spread_in_decades": 0.5}]}, {"of": "Backwards from the path's end over saddle 2. The molecule can desorb instead, so this doesn't rank gases by how readily they react. That saddle is only a later part's, and an earlier one may lie higher.", "rates": [{"celsius": 25, "log10_per_second": {"r²SCAN+rVV10": -1.6, "CCSD(T) on a cluster": -2.1, "HSE06-D3(BJ)": -1.6, "rev-vdW-DF2": -1.2, "RPBE": null, "ωB97M-V on a cluster": -1.4}, "spread_in_decades": 0.9}, {"celsius": 250, "log10_per_second": {"r²SCAN+rVV10": 3.5, "CCSD(T) on a cluster": 3.3, "HSE06-D3(BJ)": 3.5, "rev-vdW-DF2": 3.8, "RPBE": null, "ωB97M-V on a cluster": 3.7}, "spread_in_decades": 0.5}, {"celsius": 600, "log10_per_second": {"r²SCAN+rVV10": 6.2, "CCSD(T) on a cluster": 6.1, "HSE06-D3(BJ)": 6.2, "rev-vdW-DF2": 6.3, "RPBE": null, "ωB97M-V on a cluster": 6.3}, "spread_in_decades": 0.2}]}]}, "notes": ["A separate search over sites and conformers found no product of this equation alone that lies more than 0.05 eV below this path's."], "states": {"about": "All of these are r²SCAN+rVV10's, unless a key names another method. An atom's number is its place in the cell, and a bonded neighbour is any atom within about 1.3 times the sum of the covalent radii, which at a saddle can be a mere contact. Energies count from the surface before the step, with any arriving gas far away. An imaginary wavenumber is from DFT's curvature along a direction that the optimiser's model gave, so its size is roughly a lower limit. Stiff vibrations are the harmonic ones above 1300 cm⁻¹, of the atoms around the reacting bonds alone. A slab's gap and edges are those of the whole thin slab at its k-points, surface states and underside included, so they aren't the material's own. Where a molecule has no bound empty level, its LUMO is a state of its box. The dipole is the whole cell's, and is positive where its positive end is on top. Bader's charges are from VASP's smooth valence density, in basins that critic2 found, and in tests lay up to 0.23 e from those of our DFT code (about 6% of Si's, and 10% of H's). ", "in_order": [{"state": "the surface before the step", "is": "a minimum", "lengths_Å": {"Si112–N111": 1.71}, "bonded_neighbours_Å": {"N111": "H122 1.02, Si81 1.70, Si112 1.71", "Si112": "F121 1.65, N111 1.71, C113 1.84, C117 1.84"}, "bader_charges_e": {"N111": -2.03, "Si112": 2.97}, "gap_eV": {"r²SCAN+rVV10": 6.01, "HSE06-D3(BJ)": 6.88}, "band_edges_from_the_vacuum_eV": {"r²SCAN+rVV10": {"highest_filled": -7.14, "lowest_empty": -1.13}, "HSE06-D3(BJ)": {"highest_filled": -7.91, "lowest_empty": -1.03}}, "dipole_e_Å": 0.33, "angles_deg": {"Si112–N111–Si81": 124}}, {"state": "the arriving gas", "is": "a molecule of HCl", "lengths_Å": {"Cl123–H124": 1.28}, "stiff_vibrations_per_cm": [2979], "bonded_neighbours_Å": {"Cl123": "H124 1.28", "H124": "Cl123 1.28"}, "bader_charges_e": {"Cl123": -0.3, "H124": 0.3}, "homo_lumo_gap_eV": {"r²SCAN+rVV10": 7.79, "HSE06-D3(BJ)": 8.3}}, {"state": "the adsorbed complex", "is": "a minimum off the path, the lowest that was found with the gas whole, which may lie at another site", "energy_eV": -0.34, "lengths_Å": {"Cl123–H124": 1.3, "H124–N111": 2.03, "H124–Si112": 2.83}, "bonded_neighbours_Å": {"N111": "H122 1.02, Si81 1.72, Si112 1.73", "Si112": "F121 1.65, N111 1.73, C113 1.84, C117 1.84", "Cl123": "H124 1.30", "H124": "Cl123 1.30"}, "bader_charges_e": {"N111": -2.01, "Si112": 2.97, "Cl123": -0.39, "H124": 0.35, "sum over the atoms from the gas": -0.04}, "gap_eV": {"r²SCAN+rVV10": 6.33, "HSE06-D3(BJ)": 7.21}, "dipole_e_Å": 0.22}, {"state": "the path's start", "is": "a minimum", "energy_eV": -0.64, "lengths_Å": {"Si112–Cl123": 3.57, "N111–H124": 1.08, "Cl123–H124": 1.95, "Si112–N111": 1.83}, "bonded_neighbours_Å": {"N111": "H122 1.03, H124 1.08, Si81 1.80, Si112 1.83", "Si112": "F121 1.61, C117 1.83, C113 1.83, N111 1.83", "Cl123": "none", "H124": "N111 1.08"}, "bader_charges_e": {"N111": -1.83, "Si112": 2.95, "Cl123": -0.75, "H124": 0.52, "sum over the atoms from the gas": -0.23}, "gap_eV": {"r²SCAN+rVV10": 5.45, "HSE06-D3(BJ)": 6.24}, "dipole_e_Å": 0.06}, {"state": "saddle 1", "is": "a saddle", "energy_eV": 0.07, "lengths_Å": {"Si112–Cl123": 2.68, "N111–H124": 1.05, "Cl123–H124": 2.02, "Si112–N111": 1.87}, "angles_deg": {"H124–Cl123–Si112": 56, "N111–Si112–Cl123": 74, "Cl123–H124–N111": 131, "Si112–N111–H124": 99}, "bonded_neighbours_Å": {"N111": "H122 1.03, H124 1.05, Si81 1.77, Si112 1.87", "Si112": "F121 1.68, C117 1.84, C113 1.85, N111 1.87, Cl123 2.68", "Cl123": "Si112 2.68", "H124": "N111 1.05"}, "bader_charges_e": {"N111": -1.85, "Si112": 2.88, "Cl123": -0.75, "H124": 0.54}, "gap_eV": {"r²SCAN+rVV10": 4.59, "HSE06-D3(BJ)": 5.42}, "dipole_e_Å": -0.4}, {"state": "intermediate 1", "is": "a minimum", "energy_eV": -0.12, "lengths_Å": {"Si112–Cl123": 2.25, "N111–H124": 1.02, "Cl123–H124": 2.41, "Si112–N111": 1.93}}, {"state": "saddle 2", "is": "a saddle", "energy_eV": 0.1, "lengths_Å": {"Si112–Cl123": 2.17, "N111–H124": 1.02, "Cl123–H124": 2.37, "Si112–N111": 2.13}, "angles_deg": {"H124–Cl123–Si112": 68, "N111–Si112–Cl123": 81, "Cl123–H124–N111": 104, "Si112–N111–H124": 103}, "bonded_neighbours_Å": {"N111": "H124 1.02, H122 1.02, Si81 1.77, Si112 2.13", "Si112": "F121 1.72, C117 1.86, C113 1.87, N111 2.13, Cl123 2.17", "Cl123": "Si112 2.17", "H124": "N111 1.02"}, "bader_charges_e": {"N111": -1.69, "Si112": 2.87, "Cl123": -0.77, "H124": 0.48}, "gap_eV": {"r²SCAN+rVV10": 5.49, "HSE06-D3(BJ)": 6.3}, "dipole_e_Å": -0.31}, {"state": "the path's end", "is": "a minimum", "energy_eV": -0.58, "lengths_Å": {"Si112–Cl123": 2.06, "N111–H124": 1.01, "Cl123–H124": 3.08, "Si112–N111": 3.99}, "bonded_neighbours_Å": {"N111": "H124 1.01, H122 1.01, Si81 1.70", "Si112": "F121 1.62, C117 1.83, C113 1.84, Cl123 2.06", "Cl123": "Si112 2.06", "H124": "N111 1.01"}, "bader_charges_e": {"N111": -1.7, "Si112": 2.9, "Cl123": -0.77, "H124": 0.47}, "gap_eV": {"r²SCAN+rVV10": 5.81, "HSE06-D3(BJ)": 6.72}, "dipole_e_Å": 0.2}, {"state": "the surface after the step", "is": "a minimum", "lengths_Å": {"N111–H124": 1.01}, "stiff_vibrations_per_cm": [1584, 3482, 3584], "bonded_neighbours_Å": {"N111": "H124 1.01, H122 1.02, Si81 1.71", "H124": "N111 1.01"}, "bader_charges_e": {"N111": -1.69, "H124": 0.47}, "gap_eV": {"r²SCAN+rVV10": 6.05, "HSE06-D3(BJ)": 6.97}, "band_edges_from_the_vacuum_eV": {"r²SCAN+rVV10": {"highest_filled": -7.46, "lowest_empty": -1.41}, "HSE06-D3(BJ)": {"highest_filled": -8.26, "lowest_empty": -1.28}}, "dipole_e_Å": 0.08}, {"state": "the leaving gas", "is": "a molecule of SiC₂H₆ClF", "lengths_Å": {"Si112–Cl123": 2.06}, "bonded_neighbours_Å": {"Si112": "F121 1.60, C117 1.84, C113 1.84, Cl123 2.06", "Cl123": "Si112 2.06"}, "bader_charges_e": {"Si112": 2.94, "Cl123": -0.77}, "homo_lumo_gap_eV": {"r²SCAN+rVV10": 7.41, "HSE06-D3(BJ)": 7.71}}]}, "structures": {"about": "Positions in Å of the reacting groups and the atoms that hold them, with the vacuum along +z. The minima and saddles are r²SCAN+rVV10's. The slab is periodic in its plane, so two bonded atoms may be printed a cell apart.", "the path's start": "Si81 5.09 12.27 12.71; N111 4.76 11.59 14.34; Si112 4.60 12.65 15.83; C113 3.74 11.64 17.09; H114 3.55 12.22 18.00; H115 2.77 11.28 16.72; H116 4.35 10.77 17.36; C117 6.23 13.38 16.21; H118 6.57 14.03 15.40; H119 6.17 13.97 17.13; H120 6.97 12.58 16.35; F121 3.60 13.81 15.33; H122 3.89 11.05 14.26; Cl123 6.57 9.66 15.77; H124 5.50 10.86 14.66", "saddle 1": "Si81 5.02 12.30 12.69; N111 4.62 11.51 14.22; Si112 4.65 12.35 15.89; C113 3.61 11.50 17.16; H114 2.85 12.18 17.54; H115 3.10 10.63 16.72; H116 4.22 11.12 17.98; C117 6.13 13.38 16.25; H118 6.92 13.20 15.51; H119 5.87 14.44 16.25; H120 6.55 13.10 17.22; F121 3.56 13.50 15.35; H122 3.66 11.15 14.12; Cl123 6.28 10.23 16.11; H124 5.24 10.69 14.44", "saddle 2": "Si81 5.12 12.31 12.75; N111 4.93 11.71 14.40; Si112 4.26 13.01 15.96; C113 3.21 13.31 17.48; H114 2.42 14.04 17.27; H115 2.73 12.39 17.82; H116 3.83 13.68 18.30; C117 5.05 14.56 15.34; H118 6.11 14.43 15.11; H119 4.55 14.95 14.44; H120 4.97 15.33 16.11; F121 2.83 12.81 15.01; H122 4.32 10.89 14.43; Cl123 5.78 11.92 17.07; H124 5.83 11.38 14.76", "the path's end": "Si81 5.00 12.28 12.77; N111 4.63 11.44 14.20; Si112 3.73 14.53 16.56; C113 2.56 15.60 17.49; H114 1.95 16.17 16.78; H115 1.90 15.00 18.12; H116 3.10 16.30 18.13; C117 4.90 15.39 15.43; H118 5.57 14.69 14.93; H119 4.34 15.93 14.67; H120 5.51 16.12 15.98; F121 2.86 13.50 15.67; H122 4.94 10.48 14.28; Cl123 4.77 13.31 17.84; H124 4.67 11.89 15.11"}, "notes_on_the_results": {"doubts": ["At the path's start Cl123–H124 parted already. No saddle was located for that, and one may lie higher."]}, "run_times": ["relaxations with the learned potential PET-MAD and D3(BJ) (122 atoms): 138 s on 8 vCPUs (Intel Xeon).", "search for the step's paths with the learned potential PET-MAD and D3(BJ) (124 atoms): 5,718 s on 16 vCPUs (AMD EPYC).", "starts for a second search with the learned potential PET-MAD and D3(BJ) (124 atoms): 601 s on 8 vCPUs (AMD EPYC).", "searches for saddles and their ends with a learned potential, and not DFT (124 atoms): 155 s on one shared H100.", "single points on a second search's paths with the learned potential PET-MAD and D3(BJ) (124 atoms): 333 s on 4 vCPUs (AMD EPYC).", "search for the lowest product with the learned potential PET-MAD and D3(BJ) (124 atoms): 283 s on 16 vCPUs (AMD EPYC).", "first guesses at the step's saddles with the learned potential PET-MAD and D3(BJ) (124 atoms): 324 s on 16 vCPUs (AMD EPYC).", "relaxations with a learned potential, and not DFT (113 atoms): 12 s on one shared H100.", "checks of the proposed structures with the learned potential PET-MAD and D3(BJ) (124 atoms): 73 s on 8 vCPUs (AMD EPYC).", "search for adsorbed complexes with the learned potential PET-MAD and D3(BJ) (124 atoms): 908 s on 16 vCPUs (AMD EPYC).", "single points of a molecule or a capped cluster in HSE06-D3(BJ), ωB97M-V, r²SCAN+rVV10, in a triple-zeta basis, in PySCF, 9 runs (2 to 18 atoms): 6 to 149 s each on 8 vCPUs (AMD EPYC, Intel Xeon).", "CCSD(T) of a molecule or a capped cluster in a triple-zeta basis, with MP2 in a quadruple-zeta one, in PySCF, 4 runs (2 to 16 atoms): 8 to 192 s each on 8 vCPUs (AMD EPYC).", "CCSD(T) of a molecule or a capped cluster in a triple-zeta basis, with MP2 in a quadruple-zeta one, in PySCF, 5 runs (18 atoms): 146 to 368 s each on 16 vCPUs (AMD EPYC, Intel Xeon)."]}